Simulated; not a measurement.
{"formula": "Ni3Pd2AuSe8", "space_group": "R3m", "property": "Bader charges", "method": {"name": "r²SCAN, with Bader's analysis of the density", "program": "our DFT code", "known_error": "In our tests on over 100 crystals, our DFT code's and VASP's mean charges of an element differed by 0.01 e in the median, and by about 0.3 e at most, in perchlorates, where our DFT code's match a calculation with all the electrons."}, "notes": ["Sites are numbered by element in the order of the structure's list, and are given only where an element's atoms differ by 0.05 e or more.", "A Bader charge is not an oxidation state: in a salt it's usually smaller, and in an alloy it also counts how the atoms share the space.", "Our own script averages the atoms' charges, and gives any maximum of the density on a bond between two like atoms of a non-metal or metalloid to those atoms.", "Electrons between the atoms, as in an electride, count as an atom's unless the density has a maximum there.", "The values leave out spin–orbit coupling.", "The remaining notes are on the crystal's structure and ground state.", "Without a U, r²SCAN can turn an insulating sulfide or selenide with moments into a metal, as r²SCAN did GaV₄S₈ in our tests, though most such metals had no gap in HSE06 either."], "caution": "The crystal's structure or ground state is in some doubt; see the notes after the results.", "values": {"mean_charges_e": {"Ni": 0.54, "Pd": 0.21, "Au": 0.03, "Se": -0.26}, "charges_of_unlike_sites_e": {"Pd1": 0.29, "Pd2": 0.13, "Se1": -0.28, "Se2": -0.32, "Se3": -0.23, "Se4": -0.25}, "mean_basin_volumes_Å3": {"Ni": 10.8, "Pd": 19.0, "Au": 25.2, "Se": 22.6}}, "structure": {"cell": {"a": 7.225, "c": 18.318}, "sites": [["Ni", "9b", 0.1652, 0.8348, 0], ["Pd", "3a", 0, 0, 0.166], ["Pd", "3a", 0, 0, 0.7955], ["Au", "3a", 0, 0, 0.5345], ["Se", "3a", 0, 0, 0.3988], ["Se", "3a", 0, 0, 0.9311], ["Se", "9b", 0.1494, 0.8506, 0.2585], ["Se", "9b", 0.1813, 0.8187, 0.7421]], "relaxed_in": "r²SCAN", "starting_structure": "a calculated one from the Alexandria database"}, "ground_state": {"method": "r²SCAN", "program": "our DFT code", "energy_above_hull_meV_per_atom": 34, "magnetic_order": "ferromagnetic", "kind_of_order_is_decided_in_this_method": false}, "notes_on_the_results": {"notes": ["The remaining notes are on the crystal's structure and ground state.", "The magnetic order is undecided, since the lowest states are too close to rank with confidence. DFT often gives a metal weak moments that the real one lacks, so this one's may not be real."]}, "run_times": {"this_property": ["Our DFT code, r²SCAN single point with Bader charges (14 atoms, 7×7×7 k-mesh, spin-polarised): 94 s on 16 vCPUs (Intel Xeon)."]}}